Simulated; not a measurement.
{"material": "amorphous SiO₂/largely crystalline HfO₂ with an oxide layer of 75% Ca and 25% W", "family": "dipole layers between amorphous silica and largely crystalline hafnia", "design": {"dopant": "W", "codopant": "Ca", "share": 75}, "added_cations_1e14_per_cm2": {"Ca": 5.44, "W": 1.81}, "method": "Learned potentials made this structure. NEP89 quenched the two films, and PET-MAD relaxed them, and then, with every mass set to 25 u, melted the middle of the stack at 5000 K, held it at 3200 K for 4.5 ps, cooled it to 1400 K in 9 ps and then to 100 K, and relaxed it. r²SCAN at 500 eV (PAW, Γ point, dipole correction) then relaxed it for up to 12 steps, towards 0.12 eV/Å. Atoms tagged 0 stayed where the potentials put them, and those tagged 2 moved as one body. The undoped stacks' and crystalline oxides' values were calculated beforehand in the DFT code, with the same PAW files. A threshold shift is the vacuum step of a blank, which is the same stack with a layer of HfO₂, less this stack's.", "check_against_measurements": "This method missed its check: for six elements, differences between mean shifts were 0.32 V off, where 0.25 was allowed and predicting no change gives 0.44. That supports a large change's direction, and not its size. The other quantities are unchecked. No measured shift was compared for Ca. No measured shift was compared for W.", "limits": "There is no silicon channel, gate metal or fixed charge, and the layer was put at the interface by hand. The potentials have no explicit long-range electrostatics. PET-MAD's energies favour large dipoles more than r²SCAN's do, so it probably exaggerates differences between layers. The slab's free faces can set its gap. The melt's height is fixed by an assumed volume for each oxide, which the added thickness mostly repeats.", "note": "This is one small glass. Its step scatters from glass to glass by 0.6 to 1.2 V, depending on the layer, so only the mean of many is a prediction. A state's shares are as the DFT code divides it among the atoms, and another division would give other shares.", "zero_of_the_shifts": "The blank only adds HfO₂ to HfO₂, which should shift nothing, yet its vacuum step lies 0.26 ± 0.05 V from that of the stack with no layer, for an unknown cause. So the zero of these shifts is unsure by about that much, and those from the blank were mostly more negative than the measured ones.", "threshold_shift_of_all_cells_V": {"mean": -0.67, "standard_error": 0.084, "cells": 128, "mean_from_the_stack_with_no_layer": -0.406}, "r2SCAN": {"vacuum_step_hafnia_less_silica_eV": -2.833, "slab_gap_eV": 1.711, "highest_filled_state_shares": {"O": 0.94, "Si": 0.03, "Hf": 0.0, "W": 0.0, "Ca": 0.02}, "lowest_empty_state_shares": {"O": 0.4, "Si": 0.0, "Hf": 0.11, "W": 0.48, "Ca": 0.0}, "threshold_shift_V": 1.411, "largest_force_left_eV_per_angstrom": 0.098, "dopants": {"Ca": {"effective_coordination_number": 4.41, "oxygen_bond_angstrom": 2.307, "share_of_its_oxygens_on_Si": 0.58, "share_of_its_oxygens_on_Hf": 0.46}, "W": {"effective_coordination_number": 3.8, "oxygen_bond_angstrom": 1.794, "share_of_its_oxygens_on_Si": 0.25, "share_of_its_oxygens_on_Hf": 0.38}}, "Si_O_Si_bridges": 39, "oxygens_on_one_Si": 18, "O_O_bonds": 0}, "structure_from_the_learned_potentials": {"cell_angstrom": [10.5, 10.5, 29.0], "elements": "O O Si O O O O O O Si Si O Si Si Si O O O Si O O O Si O O O Si Si O O Si O O O Si O Si O O Si O O O O O Si O Si O Si Si O O Si Si Si O O O O O Si O O O O Si Si O O O O Hf Hf O Hf O O Hf O Hf O O Hf Hf O Hf O Hf O O O O O O Hf O O O O O Hf O Hf O O Hf Hf O O Hf O O O O O O O O O Hf O O O O Hf O O Hf Hf Hf O O Hf O Hf Hf O O O O O Hf O O O W O Ca O Ca O Ca O W O O O O O Ca Ca O Ca", "tags": "10000100011111010100010000011110100100011101110110011100100100010010101011121212111122212122221111112211112121212221212212112212111122222222112211111111111111111111", "positions_angstrom": [[5.333, 4.342, 10.16], [2.27, 1.735, 8.334], [4.449, 5.534, 6.136], [8.019, 7.15, 5.144], [8.524, 3.012, 6.368], [9.528, 6.003, 9.762], [5.318, 6.712, 5.395], [0.569, 9.319, 8.584], [6.514, 10.289, 7.634], [2.997, 9.739, 10.342], [1.656, 7.984, 12.155], [6.01, 8.454, 9.787], [9.92, 3.604, 15.822], [1.27, 0.327, 12.437], [6.81, 8.898, 8.451], [9.443, 5.563, 12.39], [5.598, 1.404, 5.771], [8.332, 9.08, 9.064], [6.651, 0.181, 6.036], [6.735, 7.722, 7.341], [9.37, 0.597, 7.787], [2.013, 1.548, 13.097], [8.494, 4.187, 7.481], [1.124, 5.967, 8.259], [9.398, 8.479, 6.834], [2.342, 7.92, 7.112], [1.857, 1.486, 6.746], [9.452, 6.672, 11.239], [4.286, 10.346, 11.041], [2.146, 6.798, 13.19], [5.389, 4.027, 14.606], [7.057, 4.287, 8.181], [3.337, 3.813, 11.793], [2.818, 5.676, 6.042], [5.484, 4.293, 8.526], [0.522, 7.074, 15.161], [4.62, 2.615, 6.269], [8.17, 0.663, 5.599], [8.886, 5.684, 7.064], [6.659, 8.432, 11.292], [1.537, 9.343, 13.068], [5.879, 7.729, 12.489], [1.88, 10.378, 6.514], [2.712, 8.258, 10.957], [8.104, 7.614, 11.337], [0.084, 4.898, 9.151], [4.791, 5.529, 7.731], [2.067, 6.991, 14.872], [5.097, 0.451, 13.551], [1.972, 9.331, 7.747], [1.638, 6.504, 6.793], [5.691, 4.146, 12.962], [10.119, 0.585, 12.458], [4.897, 3.612, 11.583], [9.27, 1.555, 6.464], [6.573, 7.714, 5.722], [0.263, 7.625, 11.462], [0.367, 1.914, 6.187], [4.869, 4.063, 5.536], [5.37, 2.058, 11.394], [4.868, 2.918, 7.87], [9.285, 6.987, 6.182], [3.149, 9.836, 8.739], [6.563, 3.14, 15.329], [9.59, 3.572, 8.509], [6.321, 9.27, 5.249], [5.405, 0.54, 11.979], [9.541, 9.507, 8.09], [1.726, 0.198, 10.857], [3.066, 2.214, 5.949], [0.93, 4.221, 10.331], [0.346, 6.641, 5.791], [2.788, 3.929, 16.776], [8.325, 10.462, 19.832], [10.169, 0.91, 20.215], [3.111, 0.795, 22.319], [9.194, 2.398, 16.737], [8.361, 9.887, 21.84], [4.266, 8.158, 19.948], [6.61, 7.482, 23.854], [4.549, 6.799, 16.287], [3.287, 2.07, 17.424], [10.078, 6.034, 20.26], [6.259, 9.185, 17.734], [10.111, 6.043, 22.33], [3.107, 4.669, 23.804], [8.364, 3.378, 23.427], [2.751, 0.752, 20.067], [4.862, 8.63, 23.425], [7.164, 8.775, 19.625], [1.362, 7.159, 22.038], [4.86, 1.914, 22.034], [4.861, 7.161, 22.036], [3.109, 9.919, 23.787], [2.273, 8.301, 19.436], [8.527, 7.218, 19.363], [9.648, 3.142, 14.212], [9.81, 8.869, 19.687], [10.311, 6.921, 17.954], [8.198, 0.314, 17.758], [10.109, 7.481, 23.853], [3.111, 6.042, 22.331], [6.614, 0.905, 20.158], [1.202, 6.378, 19.192], [8.063, 7.512, 14.608], [5.585, 5.593, 15.053], [6.61, 6.045, 22.328], [4.561, 1.467, 18.884], [10.115, 2.228, 23.847], [4.662, 9.847, 18.931], [8.361, 8.633, 23.425], [3.98, 3.363, 15.049], [8.366, 4.637, 21.848], [1.365, 1.913, 22.028], [1.356, 9.885, 21.84], [4.33, 5.108, 17.6], [6.613, 9.925, 23.797], [6.646, 5.971, 20.106], [4.866, 9.886, 21.841], [10.116, 4.671, 23.805], [1.131, 9.987, 19.697], [3.111, 2.225, 23.854], [3.906, 3.177, 19.815], [1.006, 3.535, 15.939], [4.857, 4.635, 21.848], [4.86, 3.378, 23.429], [6.098, 3.092, 18.415], [6.612, 4.672, 23.799], [5.028, 4.786, 19.489], [7.053, 2.179, 16.966], [9.233, 7.007, 16.043], [3.424, 6.151, 20.146], [8.36, 7.162, 22.036], [10.113, 0.794, 22.321], [6.611, 2.231, 23.85], [1.361, 8.629, 23.425], [6.611, 0.796, 22.322], [3.114, 7.479, 23.856], [10.11, 9.923, 23.796], [8.362, 1.913, 22.034], [5.746, 0.705, 17.134], [0.225, 0.852, 15.133], [1.364, 3.378, 23.426], [1.361, 4.634, 21.845], [8.15, 0.564, 14.902], [5.013, 7.486, 18.272], [9.026, 1.513, 13.619], [9.673, 9.13, 16.294], [6.601, 9.204, 14.136], [3.13, 8.064, 15.452], [1.657, 2.941, 19.963], [6.756, 10.056, 11.747], [3.413, 1.139, 14.818], [7.785, 7.505, 17.538], [9.898, 0.316, 16.596], [0.712, 0.298, 17.826], [5.672, 8.482, 16.01], [9.131, 4.961, 16.054], [7.815, 2.032, 12.556], [2.776, 5.694, 15.594], [7.287, 6.026, 13.193], [1.252, 4.59, 12.495], [1.664, 4.625, 18.42], [2.315, 2.455, 10.237]]}, "structure_after_r2SCAN": {"cell_angstrom": [10.5, 10.5, 29.0], "elements": "O O Si O O O O O O Si Si O Si Si Si O O O Si O O O Si O O O Si Si O O Si O O O Si O Si O O Si O O O O O Si O Si O Si Si O O Si Si Si O O O O O Si O O O O Si Si O O O O Hf Hf O Hf O O Hf O Hf O O Hf Hf O Hf O Hf O O O O O O Hf O O O O O Hf O Hf O O Hf Hf O O Hf O O O O O O O O O Hf O O O O Hf O O Hf Hf Hf O O Hf O Hf Hf O O O O O Hf O O O W O Ca O Ca O Ca O W O O O O O Ca Ca O Ca", "tags": "10000100011111010100010000011110100100011101110110011100100100010010101011121212111122212122221111112211112121212221212212112212111122222222112211111111111111111111", "positions_angstrom": [[5.304, 4.402, 10.145], [2.27, 1.735, 8.334], [4.449, 5.534, 6.136], [8.019, 7.15, 5.144], [8.524, 3.012, 6.368], [9.494, 6.018, 9.725], [5.318, 6.712, 5.395], [0.569, 9.319, 8.584], [6.514, 10.289, 7.634], [2.99, 9.825, 10.33], [1.539, 8.106, 12.076], [5.967, 8.496, 9.767], [9.822, 3.831, 15.721], [1.273, 0.461, 12.42], [6.81, 8.898, 8.451], [9.44, 5.668, 12.364], [5.598, 1.404, 5.771], [8.33, 9.077, 9.068], [6.651, 0.181, 6.036], [6.735, 7.722, 7.341], [9.37, 0.597, 7.787], [2.076, 1.6, 13.152], [8.494, 4.187, 7.481], [1.124, 5.967, 8.259], [9.398, 8.479, 6.834], [2.342, 7.92, 7.112], [1.857, 1.486, 6.746], [9.408, 6.734, 11.174], [4.293, 10.386, 11.036], [2.03, 6.921, 13.108], [5.345, 4.209, 14.542], [7.057, 4.287, 8.181], [3.314, 3.902, 11.813], [2.818, 5.676, 6.042], [5.484, 4.293, 8.526], [0.474, 7.266, 15.133], [4.62, 2.615, 6.269], [8.17, 0.663, 5.599], [8.886, 5.684, 7.064], [6.619, 8.51, 11.261], [1.386, 9.442, 13.011], [5.839, 7.859, 12.484], [1.88, 10.378, 6.514], [2.652, 8.359, 10.94], [8.027, 7.628, 11.288], [0.066, 4.913, 9.135], [4.791, 5.529, 7.731], [1.997, 7.179, 14.764], [5.142, 0.581, 13.514], [1.972, 9.331, 7.747], [1.638, 6.504, 6.793], [5.677, 4.26, 12.916], [10.146, 0.843, 12.364], [4.865, 3.699, 11.565], [9.27, 1.555, 6.464], [6.573, 7.714, 5.722], [0.166, 7.755, 11.351], [0.367, 1.914, 6.187], [4.869, 4.063, 5.536], [5.323, 2.144, 11.352], [4.868, 2.918, 7.87], [9.285, 6.987, 6.182], [3.149, 9.836, 8.739], [6.527, 3.341, 15.273], [9.59, 3.572, 8.509], [6.321, 9.27, 5.249], [5.404, 0.631, 11.933], [9.541, 9.507, 8.09], [1.763, 0.332, 10.852], [3.066, 2.214, 5.949], [0.907, 4.263, 10.334], [0.346, 6.641, 5.791], [2.699, 4.166, 16.657], [8.204, 10.733, 19.691], [10.045, 1.189, 20.082], [2.974, 1.086, 22.18], [9.114, 2.622, 16.649], [8.224, 10.177, 21.701], [4.168, 8.391, 19.8], [6.472, 7.772, 23.714], [4.489, 7.022, 16.148], [3.172, 2.294, 17.316], [9.954, 6.305, 20.134], [6.138, 9.437, 17.598], [9.973, 6.333, 22.191], [2.97, 4.959, 23.665], [8.227, 3.668, 23.288], [2.626, 1.024, 19.943], [4.725, 8.92, 23.285], [7.046, 9.049, 19.491], [1.225, 7.449, 21.899], [4.722, 2.204, 21.894], [4.724, 7.451, 21.896], [2.971, 10.21, 23.648], [2.162, 8.577, 19.309], [8.432, 7.5, 19.242], [9.543, 3.377, 14.123], [9.691, 9.152, 19.588], [10.225, 7.221, 17.871], [8.088, 0.541, 17.622], [9.972, 7.771, 23.714], [2.974, 6.332, 22.191], [6.498, 1.196, 20.007], [1.106, 6.638, 19.095], [8.032, 7.673, 14.496], [5.543, 5.777, 14.969], [6.473, 6.336, 22.188], [4.427, 1.71, 18.78], [9.977, 2.519, 23.708], [4.535, 10.098, 18.802], [8.224, 8.923, 23.286], [3.945, 3.549, 15.001], [8.229, 4.928, 21.708], [1.228, 2.203, 21.889], [1.219, 10.175, 21.701], [4.224, 5.36, 17.491], [6.476, 10.215, 23.657], [6.479, 6.275, 19.996], [4.729, 10.176, 21.702], [9.978, 4.961, 23.665], [1.011, 10.243, 19.56], [2.974, 2.516, 23.714], [3.756, 3.432, 19.698], [0.91, 3.794, 15.834], [4.719, 4.925, 21.709], [4.723, 3.668, 23.289], [5.997, 3.382, 18.334], [6.474, 4.962, 23.659], [4.919, 5.003, 19.361], [6.973, 2.422, 16.925], [9.166, 7.223, 15.957], [3.288, 6.427, 20.014], [8.222, 7.452, 21.897], [9.976, 1.084, 22.181], [6.474, 2.522, 23.71], [1.224, 8.919, 23.286], [6.474, 1.086, 22.182], [2.976, 7.769, 23.717], [9.973, 10.213, 23.656], [8.225, 2.203, 21.894], [5.632, 0.975, 17.033], [0.153, 1.103, 15.015], [1.226, 3.668, 23.287], [1.224, 4.924, 21.706], [8.125, 0.79, 14.801], [4.9, 7.743, 18.12], [8.997, 1.73, 13.501], [9.582, 9.364, 16.145], [6.649, 9.375, 14.044], [3.056, 8.268, 15.325], [1.502, 3.183, 19.791], [6.76, 10.147, 11.687], [3.501, 1.262, 14.838], [7.693, 7.766, 17.421], [9.793, 0.552, 16.447], [0.598, 0.54, 17.7], [5.597, 8.719, 15.877], [9.038, 5.181, 15.999], [7.786, 2.19, 12.418], [2.734, 5.886, 15.456], [7.261, 6.15, 13.124], [1.22, 4.668, 12.484], [1.564, 4.901, 18.298], [2.361, 2.572, 10.174]]}, "run_times": ["melt and quench of 2 cells with the learned potential PET-MAD, 64 runs (164 atoms): 2,000 to 4,723 s each on 4 vCPUs (AMD EPYC, Intel Xeon).", "r²SCAN relaxation, 128 runs (164 atoms): 108 to 701 s each on 16 vCPUs (AMD EPYC, Intel Xeon).", "HSE06 single point, 4 runs (164 atoms): 412 to 460 s each on 16 vCPUs (AMD EPYC)."]}